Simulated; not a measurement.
{"formula": "Sr2LaYSe4", "space_group": "P2/m", "property": "optical response and colour of a metal", "method": {"name": "r²SCAN+rVV10", "program": "dft", "known_error": "In our tests on 21 metals, its reflectance near 633 nm missed the measured one by 4 percentage points in the median, but by 19 to 28 in copper, TiN and AuAl₂, and in an earlier test by 38 in VN."}, "notes": ["The spectrum is that of independent particles, without local fields or spin–orbit coupling. The free electrons' damping isn't calculated, but taken as 0.1 eV. The transitions between bands are smeared by 0.1 eV, and their lifetimes, which would smooth peaks and dips, are left out.", "A reflectance is a flat surface's at normal incidence, and the colour is that of its mirror reflection in daylight. They and ε are means over polarisations. The film is free-standing and has that mean ε, and the sunlight is AM1.5G. The sphere is far smaller than the wavelength, and a value for a range is a mean over photon energy. The dip is the lowest clear local minimum from 390 to 750 nm, and its place is only rough.", "r²SCAN+rVV10 misplaces the f levels of La, so the transitions from or to them are unreliable.", "The lowest plasmon is taken as the first energy at which ε₁ rises through zero with an ε₂ under 2, or under 5 if that zero is sharp. The strongest peak of energy loss can lie far higher."], "values": {"unscreened_plasma_energy_of_free_electrons_eV": 3.97, "least_unscreened_plasma_energy_over_polarisations_eV": 3.42, "polarisation_of_plasmon_and_onset": "in the direction in which the crystal conducts best", "lowest_plasmon_eV": 1.89, "interband_onset_eV": null, "width_of_clear_window_above_plasmon_eV": 0.0, "reflectance_percent": {"450 nm": 9, "550 nm": 9, "633 nm": 14, "650 nm": 14}, "permittivity_at_633_nm": {"ε1": 1.2, "ε2": 2.0}, "dip_in_reflectance": {"wavelength_nm": 510, "reflectance_percent": 7}, "interband_ε2": {"0.5 eV": 1.6, "0.75 eV": 6.9, "1 eV": 3.8, "1.25 eV": 1.6, "1.5 eV": 1.3, "2 eV": 1.8, "3 eV": 0.72, "5 eV": 6.0}, "colour_CIELAB": {"L*": 37, "a*": 12, "b*": 0, "C*": 12}, "sunlight_absorbed_by_an_opaque_piece_percent": 59, "daylight_through_a_10_nm_film_percent": 83, "width_of_hyperbolic_range_eV": 0.0, "absorption_of_a_small_sphere_in_water_um2_per_um3": {"400 to 700 nm": 10, "700 to 1350 nm": 31}, "mean_interband_ε2_from_800_to_2500_nm": 3.3}, "structure": {"cell": {"a": 7.377, "b": 4.249, "c": 7.488, "beta": 109.04}, "sites": [["Sr", "1a", 0, 0, 0], ["Sr", "1e", 0.5, 0.5, 0], ["La", "1f", 0, 0.5, 0.5], ["Y", "1g", 0.5, 0, 0.5], ["Se", "2m", 0.2567, 0, 0.7421], ["Se", "2n", 0.2636, 0.5, 0.2642]], "relaxed_in": "r²SCAN+rVV10", "starting_structure": "a calculated one from the Alexandria database"}, "ground_state": {"method": "r²SCAN+rVV10", "program": "dft", "energy_above_hull_meV_per_atom": 47, "magnetic_order": "none"}, "notes_on_the_results": {"notes": ["The free electrons' plasma energy is 3.97 eV (4.2 at 3° from a, 4.2 along b and 3.4 nearly perpendicular to the ab plane). The plasmon is given for light polarised in the direction in which the crystal conducts best. With the transitions between bands, the lowest plasmon lies at 1.89 eV, where that polarisation's ε₁ rises through zero and ε₂, with the free electrons' part, is 1.5.", "Up to 8 eV, the mean ε₂ of the transitions between bands has local peaks of 7.3 at 0.8 eV, 1.8 at 2.1 eV and 7.9 at 6.8 eV. For light polarised in the direction in which the crystal conducts best, the ε₂ of the transitions between bands is already over 1 at 0.3 eV, the lowest energy that is looked at, so no onset is given. But it falls under 1 higher up. Counting only energies below 5 eV, it stays there longest from 2.17 eV, and that stretch ends at 3.48 eV. It is over 1 at the plasmon, so no clear window, in which it would stay under 1, opens there.", "Between 0.5 and 5 eV, a small sphere of it in water absorbs with its most prominent peak at 1.41 eV, where its cross-section for each volume is 83 μm² per μm³ and ε is −3.5 + 1.4i for the polarisation that absorbs most. The sphere's plasmon needs ε₁ near −3.5 and a small ε₂.", "From 7.00 eV to 7.49 eV, ε₁ is negative for one polarisation and positive for another, and that is the widest of several such stretches. But to count as hyperbolic it has to be larger in size than ε₂ in both, and no such range is 0.05 eV wide. Within that stretch it comes nearest at 7.27 eV, where ε is −0.81 + 7.3i at 5° from a and 0.77 + 7.2i nearly perpendicular to the ab plane."]}, "run_times": {"this_property": ["r²SCAN+rVV10 single point with independent-particle optics (8 atoms, 250 k-points, 142 bands, k·p interpolation between the k-points): 46 s on 16 vCPUs (AMD EPYC)."]}}